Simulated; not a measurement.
{"material": "amorphous Sb₂₈As₁₃Te₅₉", "family": "selector and phase-change alloys", "design": {"base": "Te", "second": "As", "second_percent": 13, "third": "Sb", "third_percent": 28, "fourth": null, "fourth_percent": 0}, "nominal_atomic_percent": {"As": 13.0, "Sb": 28.0, "Te": 59.0}, "method": "One cell of this glass, which learned potentials quenched from the melt and DFT then relaxed. One cell's values scatter about the glass's. The melts were cooled under a load, which was chosen to bring six trial glasses near their measured densities. So fast a quench leaves more disorder than a real glass has, and the composition may really crystallise or unmix. VASP then calculated the cells in r²SCAN+rVV10 at one k-point, without spin. A cell counts as relaxed if no force is over 0.15 eV/Å. A learned potential proposes how the ions follow a strain or a field, and directions in which it slides are pinned. That can leave one cell's modulus a fifth too high. The moduli are Voigt's averages, an upper bound. Neighbours are counted within 0.4 Å of the sum of their covalent radii but not across four-membered rings, and their means are over the atoms. The mean bond length averages each kind of bond's median. The formation energy is from the elements' crystals and molecules, whose runs had their own cutoff and k-meshes, with no correction. The electrons' responses are plain r²SCAN's. The spectrum is of independent electrons on a finer mesh, with the empty bands raised by HSE06's shift. Tauc's line is fitted where α is 100,000 to 400,000 per cm. The index is at 1550 nm, from that spectrum alone. The index leaves out the defects' absorption, below the Tauc gap or under 0.25 eV in r²SCAN. A nearly gapless cell's index can be a fifth from the others'.", "check_against_measurements": {"summary": "Against measurements on chalcogenide films and glasses, this method's mean error, and its root-mean-square error in a change, were: density 3% low and 4% (32 cases, and 1 with no value); Young's modulus 14% low and 20% (32 cases); index 7% high and 11% (18 cases); dielectric constant κ 4% high and 24% (8 cases, and 2 with no value); Tauc gap 22% low and 29% (27 cases). Over amorphous materials of all sorts, they were 1% high and 2% for 50 bond lengths, and 1% high and 13% for 53 coordination numbers. Between like materials the Tauc gap did no better than predicting no change. There were too few cases to judge dielectric constant κ. No formation energy or thermal conductivity was compared.", "properties": {"density": {"bar": "met", "least_change_taken_as_resolved": "10%"}, "Young's modulus": {"bar": "missed, with an error in a change of 20%, against a bar of 13% and 44% for predicting no change", "least_change_taken_as_resolved": "22%"}, "refractive index": {"bar": "missed, with an error in a change of 11%, against a bar of 3.5% and 22% for predicting no change", "least_change_taken_as_resolved": "13%"}, "mean bond length": {"bar": "missed, with an error in a change of 2.7% among films, against a bar of 2% and 22% for predicting no change", "least_change_taken_as_resolved": "4%"}, "mean coordination number": {"bar": "missed, with an error in a change of 13% (15% among films), against a bar of 10% and 69% for predicting no change", "least_change_taken_as_resolved": "17%"}}, "failed": {"Tauc gap, between like materials": "an error in a change of 29%, against a bar of 9% and 24% for predicting no change"}}, "atoms_in_the_cell": {"As": 13, "Sb": 29, "Te": 60}, "density_g_per_cm3": 5.859, "youngs_modulus_gpa": 25.125, "mean_coordination": 2.706, "mean_bond_length_angstrom": 2.856, "formation_energy_ev_per_atom": 0.028, "bulk_modulus_gpa": 19.611, "shear_modulus_gpa": 9.765, "failures": [], "structure_from_the_learned_potential": {"cubic_cell_side_angstrom": 14.956, "positions_angstrom": {"As": [[8.1, 10.15, 10.758], [0.37, 7.493, 8.767], [14.384, 9.322, 3.181], [4.503, 3.119, 12.944], [11.266, 4.727, 10.88], [12.083, 6.479, 12.407], [14.812, 7.308, 4.673], [8.293, 7.378, 8.424], [1.04, 14.22, 2.818], [12.571, 8.413, 1.739], [5.777, 4.87, 14.211], [8.348, 9.185, 6.724], [10.356, 10.199, 7.79]], "Sb": [[4.042, 6.596, 2.234], [5.315, 13.234, 5.214], [6.139, 8.62, 9.466], [6.727, 5.594, 7.117], [8.682, 5.476, 11.472], [11.999, 1.566, 1.792], [7.133, 2.023, 4.591], [14.716, 14.759, 14.098], [10.239, 5.173, 1.026], [10.539, 10.158, 12.537], [0.923, 14.42, 9.371], [11.266, 2.578, 12.5], [14.275, 9.289, 10.482], [7.918, 6.448, 3.294], [5.548, 10.08, 2.774], [11.88, 12.137, 0.822], [4.397, 5.183, 10.437], [14.113, 5.069, 8.703], [14.899, 1.827, 5.743], [10.526, 1.0, 5.919], [8.964, 12.038, 9.111], [6.595, 1.594, 12.096], [5.566, 10.118, 13.762], [2.403, 1.314, 11.06], [8.792, 13.681, 13.07], [3.092, 1.609, 4.103], [1.188, 10.956, 5.799], [1.208, 4.645, 0.247], [4.887, 1.708, 7.922]], "Te": [[5.81, 7.368, 4.873], [8.678, 14.444, 2.565], [12.569, 4.066, 14.907], [11.367, 14.06, 3.417], [13.284, 8.34, 6.641], [3.464, 1.981, 0.137], [14.13, 11.231, 8.492], [13.153, 10.492, 13.798], [14.898, 7.205, 14.766], [7.516, 11.65, 4.082], [11.085, 12.483, 10.942], [7.186, 8.301, 1.146], [9.873, 7.882, 4.921], [3.392, 6.303, 14.292], [8.482, 3.572, 13.607], [9.053, 11.552, 14.874], [10.789, 10.088, 2.753], [2.529, 3.305, 9.018], [2.932, 0.056, 6.529], [11.531, 8.237, 10.401], [13.989, 1.454, 8.447], [5.724, 4.268, 1.865], [7.249, 0.117, 6.792], [6.995, 3.844, 9.606], [6.552, 11.975, 11.762], [14.701, 13.147, 11.624], [2.946, 11.876, 3.75], [0.021, 1.606, 1.806], [11.892, 5.98, 7.169], [1.803, 6.785, 11.085], [9.983, 7.283, 13.937], [14.172, 1.972, 11.933], [4.117, 6.722, 8.096], [10.247, 0.951, 10.282], [1.854, 5.046, 3.069], [12.415, 2.826, 4.787], [1.373, 8.898, 1.472], [2.695, 9.485, 10.671], [2.664, 14.574, 13.891], [8.994, 2.226, 1.844], [11.94, 13.96, 7.414], [11.522, 14.831, 14.282], [2.828, 11.58, 8.058], [5.995, 7.321, 11.996], [5.158, 0.147, 2.883], [0.011, 12.488, 1.061], [4.79, 3.564, 5.387], [6.513, 14.866, 14.349], [10.154, 2.789, 8.186], [11.019, 11.816, 5.814], [5.009, 12.046, 0.782], [14.368, 13.893, 4.879], [0.734, 4.748, 6.387], [12.006, 6.209, 3.111], [4.767, 14.842, 10.28], [0.13, 4.587, 12.221], [5.366, 10.95, 7.177], [2.16, 8.307, 5.457], [2.846, 10.605, 13.173], [8.9, 4.216, 5.485]]}}, "structure_relaxed_by_dft": {"cubic_cell_side_angstrom": 15.105, "positions_angstrom": {"As": [[8.205, 10.187, 10.859], [0.295, 7.45, 8.945], [14.49, 9.439, 3.305], [4.586, 3.346, 13.093], [11.285, 4.721, 11.107], [12.259, 6.385, 12.68], [14.947, 7.565, 4.896], [8.326, 7.507, 8.308], [0.931, 14.421, 2.75], [12.695, 8.464, 1.833], [5.759, 5.129, 14.406], [8.447, 9.302, 6.584], [10.449, 10.189, 7.803]], "Sb": [[3.788, 6.626, 2.321], [5.5, 13.473, 5.211], [6.234, 8.842, 9.435], [6.693, 5.737, 7.102], [8.737, 5.64, 11.627], [12.127, 1.47, 1.966], [7.209, 2.299, 4.662], [14.824, 14.909, 14.026], [10.5, 5.214, 1.145], [10.651, 10.204, 12.72], [1.046, 14.497, 9.558], [11.149, 2.551, 12.64], [14.492, 9.398, 10.598], [7.788, 6.428, 3.144], [5.539, 10.191, 2.748], [12.157, 12.318, 0.82], [4.453, 5.391, 10.483], [14.029, 5.088, 8.994], [15.045, 1.523, 5.814], [10.649, 0.966, 6.114], [9.085, 12.04, 9.162], [6.767, 1.883, 12.243], [5.472, 10.265, 13.828], [2.497, 1.364, 11.169], [8.775, 13.732, 13.129], [3.171, 1.651, 4.196], [1.495, 11.199, 6.067], [0.999, 4.723, 0.243], [5.008, 1.833, 7.961]], "Te": [[5.844, 7.508, 4.892], [8.676, 14.382, 2.4], [12.662, 3.879, 15.036], [11.339, 14.108, 3.499], [13.405, 8.473, 6.884], [3.593, 2.052, 0.077], [14.367, 11.195, 8.471], [13.261, 10.618, 13.908], [14.891, 7.341, 14.921], [7.597, 11.771, 3.988], [11.233, 12.399, 10.993], [7.114, 8.391, 1.081], [9.958, 7.879, 4.81], [3.27, 6.395, 14.554], [8.41, 3.856, 13.851], [9.163, 11.697, 15.032], [10.602, 9.865, 2.981], [2.51, 3.429, 8.924], [3.168, 0.051, 6.584], [11.722, 8.198, 10.682], [14.177, 1.248, 8.545], [5.662, 4.354, 1.879], [7.435, 0.371, 6.865], [7.212, 4.089, 9.706], [6.631, 12.041, 11.823], [14.874, 13.157, 11.671], [3.192, 12.137, 3.94], [15.065, 1.558, 1.713], [12.133, 5.939, 7.142], [1.762, 6.766, 11.224], [10.317, 7.347, 14.333], [13.944, 1.917, 11.939], [4.148, 6.933, 8.135], [10.15, 1.007, 10.348], [1.683, 5.004, 3.154], [12.637, 2.712, 4.835], [1.304, 8.872, 1.541], [2.65, 9.512, 10.684], [2.731, 14.906, 13.734], [9.04, 2.088, 2.208], [12.084, 13.995, 7.471], [11.718, 14.764, 14.516], [3.243, 11.773, 8.286], [5.934, 7.438, 11.977], [5.351, 0.272, 2.934], [0.116, 12.642, 0.96], [4.685, 3.717, 5.395], [6.651, 0.033, 14.396], [10.529, 2.833, 8.306], [11.077, 11.882, 5.86], [5.01, 12.182, 0.733], [14.363, 13.942, 4.757], [0.832, 4.535, 6.899], [12.413, 6.197, 3.097], [4.927, 0.075, 10.354], [0.339, 4.275, 12.365], [5.754, 11.175, 7.288], [2.213, 8.514, 5.52], [2.814, 10.892, 13.063], [8.959, 4.476, 5.484]]}}, "run_times": ["melt and quench on a learned NEP in LAMMPS, and an anneal on PET-MAD-S 1.6, 6 runs (98 to 102 atoms): 899 to 1,196 s each on 4 vCPUs (AMD EPYC).", "r²SCAN+rVV10 relaxation in VASP, 6 runs (98 to 102 atoms): 812 to 2,014 s each on 16 vCPUs (AMD EPYC, Intel Xeon).", "r²SCAN response to a field in VASP, with no result, 3 runs: 85 to 119 s each on 16 vCPUs (AMD EPYC, Intel Xeon).", "r²SCAN+rVV10 elastic constants in VASP, 6 runs (98 to 102 atoms): 1,325 to 1,618 s each on 16 vCPUs (AMD EPYC, Intel Xeon).", "HSE06 levels in VASP, 4 runs (98 to 102 atoms): 210 to 342 s each on 16 vCPUs (AMD EPYC).", "r²SCAN optical spectrum in VASP, 4 runs (98 to 102 atoms): 608 to 1,134 s each on 16 vCPUs (AMD EPYC, Intel Xeon).", "r²SCAN response to a field in VASP (102 atoms): 2,413 s on 16 vCPUs (Intel Xeon).", "r²SCAN+rVV10 force constants in VASP (102 atoms): 993 s on 16 vCPUs (AMD EPYC)."]}